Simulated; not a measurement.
{"formula": "ScZrNi2Al4", "space_group": "Amm2", "property": "Bader charges", "method": {"name": "r²SCAN, with Bader's analysis of the density", "program": "our DFT code", "known_error": "In our tests on over 100 crystals, our DFT code's and VASP's mean charges of an element differed by 0.01 e in the median, and by about 0.3 e at most, in perchlorates, where our DFT code's match a calculation with all the electrons."}, "notes": ["Sites are numbered by element in the order of the structure's list, and are given only where an element's atoms differ by 0.05 e or more.", "A Bader charge is not an oxidation state: in a salt it's usually smaller, and in an alloy it also counts how the atoms share the space.", "Our own script averages the atoms' charges, and gives any maximum of the density on a bond between two like atoms of a non-metal or metalloid to those atoms.", "Electrons between the atoms, as in an electride, count as an atom's unless the density has a maximum there."], "structure": {"cell": {"a": 6.525, "b": 4.03, "c": 9.535}, "sites": [["Sc", "2a", 0, 0, 0], ["Zr", "2b", 0.5, 0, 0.1354], ["Ni", "2a", 0, 0, 0.2751], ["Ni", "2b", 0.5, 0, 0.8602], ["Al", "4c", 0.2007, 0, 0.7132], ["Al", "4c", 0.3005, 0, 0.4229]], "relaxed_in": "r²SCAN", "starting_structure": "a calculated one from the Open Quantum Materials Database"}, "values": {"mean_charges_e": {"Sc": 1.52, "Zr": 1.37, "Ni": -3.25, "Al": 0.9}, "charges_of_unlike_sites_e": {"Ni1": -3.2, "Ni2": -3.3, "Al1": 0.86, "Al2": 0.94}, "mean_basin_volumes_Å3": {"Sc": 11.4, "Zr": 15.4, "Ni": 25.7, "Al": 11.8}}, "ground_state": {"method": "r²SCAN", "program": "our DFT code", "energy_above_hull_meV_per_atom": 0, "magnetic_order": "none"}, "run_times": {"this_property": ["Our DFT code, r²SCAN single point with Bader charges (8 atoms, 800 k-points): 54 s on 4 vCPUs (AMD EPYC)."]}}